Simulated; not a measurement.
{"material": "amorphous C₅₁H₄₉ at 2.168 g/cm³", "nominal_atomic_percent": {"C": 51.0, "H": 49.0}, "how_its_cells_were_made": "Learned potentials (NEPs) cooled 6 melts of about 151 atoms (starting temperature 4000 K) at 8.8 to 35 K/ps, at the stated density. Of several coolings of each, the amorphous one of lowest energy was annealed by the learned potential PET-MAD. The amorphous ones were 6 from NEP89. VASP, in r²SCAN+rVV10 without spin, then relaxed each glass's atoms at 0 K. Springs hindered gas molecules from forming while it was hot. The density is an input. So fast a quench leaves far more dangling bonds than a real film has, and the composition may really crystallise or unmix.", "cell": "Number 1 of 6. One cell's values scatter about the glass's.", "atoms_in_the_cell": {"C": 77, "H": 74}, "structure": {"method": "A learned potential's quench, last relaxed in r²SCAN+rVV10 by our DFT code.", "cubic_cell_side_angstrom": 9.148, "positions_angstrom": {"C": [[4.4, 3.89, 3.58], [7.55, 3.25, 4.0], [6.31, 2.81, 1.24], [0.77, 0.17, 6.79], [7.45, 1.87, 0.84], [6.3, 1.18, 4.14], [8.58, 9.14, 4.53], [7.02, 0.61, 0.07], [5.17, 3.31, 4.78], [5.59, 0.59, 8.76], [5.24, 7.46, 6.33], [9.07, 2.23, 8.07], [4.29, 5.18, 6.11], [0.29, 6.27, 1.41], [7.12, 6.1, 0.75], [1.88, 0.49, 0.51], [8.46, 3.51, 7.62], [2.07, 2.14, 6.32], [6.36, 0.94, 2.66], [1.14, 0.41, 2.91], [7.72, 1.42, 2.24], [8.66, 6.48, 6.97], [4.6, 1.2, 0.6], [3.1, 7.65, 0.95], [4.4, 2.28, 5.59], [2.05, 6.61, 6.9], [0.55, 8.37, 2.65], [1.52, 2.08, 4.86], [5.8, 6.84, 7.56], [0.75, 2.49, 1.3], [7.37, 0.54, 5.11], [1.7, 8.2, 0.57], [1.67, 1.26, 1.77], [3.1, 4.27, 6.0], [8.16, 4.43, 4.54], [2.82, 7.14, 5.73], [5.33, 3.36, 8.13], [1.39, 5.44, 2.05], [4.2, 6.61, 5.64], [4.97, 6.54, 8.79], [7.82, 1.5, 6.16], [8.53, 8.13, 3.43], [6.18, 7.12, 3.3], [0.78, 6.04, 4.91], [8.7, 0.99, 7.29], [3.62, 7.18, 8.76], [2.1, 0.83, 7.09], [0.66, 8.93, 5.34], [5.82, 6.85, 0.85], [7.61, 7.26, 2.92], [0.56, 7.74, 1.36], [3.39, 2.88, 6.5], [8.02, 6.16, 1.96], [0.26, 3.16, 2.49], [8.67, 2.51, 0.34], [3.56, 1.92, 8.83], [2.3, 5.06, 8.8], [5.52, 4.54, 5.54], [2.43, 1.07, 8.56], [0.96, 4.34, 3.03], [8.36, 3.98, 9.05], [2.58, 6.33, 8.1], [0.79, 5.96, 6.41], [6.38, 2.65, 4.31], [8.32, 2.57, 3.0], [3.87, 7.72, 2.08], [7.04, 4.74, 0.06], [2.5, 4.94, 1.13], [0.83, 0.84, 4.3], [7.9, 0.08, 8.14], [2.13, 6.55, 4.52], [5.83, 3.83, 0.32], [5.35, 1.82, 1.79], [5.12, 6.84, 2.17], [3.71, 8.67, 3.2], [0.23, 4.87, 4.19], [3.98, 2.8, 7.91]], "H": [[0.05, 6.79, 4.66], [1.54, 7.84, 8.72], [4.76, 5.49, 8.81], [4.05, 0.38, 1.01], [3.58, 3.27, 3.23], [6.1, 7.5, 5.67], [1.13, 8.02, 5.13], [5.1, 1.66, 6.15], [0.75, 8.38, 7.32], [7.92, 5.7, 6.93], [0.04, 4.57, 0.22], [1.37, 4.61, 8.46], [4.43, 6.63, 4.58], [1.9, 6.15, 2.65], [2.33, 4.63, 6.62], [2.75, 5.76, 4.12], [7.7, 4.95, 5.35], [7.28, 8.67, 7.45], [8.78, 6.77, 8.0], [7.87, 5.22, 2.5], [5.31, 8.72, 8.59], [8.58, 8.51, 8.57], [2.05, 7.29, 3.75], [5.46, 4.2, 7.51], [2.59, 1.79, 2.08], [6.93, 1.93, 6.6], [0.25, 6.03, 0.36], [5.98, 5.21, 4.84], [2.87, 8.22, 5.62], [2.34, 2.23, 4.16], [7.66, 6.7, 0.03], [3.05, 4.37, 8.39], [5.36, 0.8, 4.49], [8.99, 4.04, 6.86], [2.67, 4.17, 5.02], [2.69, 8.86, 3.5], [6.31, 4.33, 6.25], [8.29, 7.33, 6.4], [1.47, 3.06, 0.75], [1.93, 3.99, 3.39], [0.89, 2.95, 4.78], [8.42, 0.61, 2.17], [6.85, 8.88, 5.61], [0.98, 2.36, 8.14], [6.1, 7.88, 0.77], [8.81, 8.14, 0.86], [0.85, 4.93, 6.69], [3.4, 5.48, 1.37], [2.92, 0.25, 6.66], [6.21, 5.92, 7.19], [3.99, 4.85, 3.82], [5.89, 7.94, 3.93], [6.05, 2.64, 7.77], [1.37, 2.8, 6.78], [5.09, 4.05, 2.76], [6.16, 6.23, 3.92], [4.75, 5.84, 2.38], [6.9, 5.04, 8.19], [4.36, 5.27, 7.18], [5.51, 1.03, 7.78], [5.04, 4.36, 0.85], [4.6, 2.24, 2.43], [6.24, 9.05, 2.41], [3.65, 8.12, 8.19], [2.77, 3.91, 1.35], [3.9, 1.6, 4.91], [6.66, 7.39, 7.87], [8.34, 2.31, 5.69], [7.47, 3.4, 7.24], [4.1, 0.49, 2.91], [6.71, 3.4, 2.05], [4.89, 8.49, 6.45], [7.11, 8.99, 0.83], [4.25, 8.38, 4.09]]}}, "density": {"method": "It's an input.", "g_per_cm3": 2.17}, "pressure": {"method": "The static pressure at that density, in r²SCAN+rVV10 by our DFT code.", "known_error": "It was within 1.5 GPa of VASP's in 19 films. It depends on the quench, and isn't a prediction of a deposited film's stress.", "caution": "Some of these results are doubtful; see the notes after them.", "gpa": 22.9, "notes_on_the_results": {"caution": ["At this density the quenched network is strongly compressed, so the values below aren't those of a film that is free of stress."]}}, "thermal_conductivity": {"method": "Calculated by the harmonic theory of Allen and Feldman, in r²SCAN+rVV10 without spin, by our plane-wave PAW DFT code. That relaxed the cell's atoms again at its volume, to 0.003 eV/Å, and found its force constants by perturbation theory, at 500 eV and the k-point (¼, ¼, ¼). They were interpolated to 4×4×4 wavevectors, with the long-ranged forces of the Born charges. A mode's diffusivity sums its couplings to the others by the heat flux, and we gave that sum's delta function a Gaussian's standard deviation of 2.6 meV, which is four spacings of the lower half of the modes. The modes have Bose–Einstein statistics, and the structure is frozen at every temperature. Anharmonicity, the long free paths of sound waves, any electrons' heat and a film's interfaces are left out.", "known_error": "It failed its check, and can read far too low. For 17 films of silicon nitride, silicon and carbon at room temperature, it gave a median 0.7 of the measured value, and 0.4 to 1.0 for eight in ten. It told them apart no better than one constant does. Hydrogenated silicon came out at a third of the measured value, and a bulk diamond-like carbon at under a tenth. Three carbon films read 0.8 to 1.5 at room temperature, and 0.4 to 0.9 at 100 K.", "cautions": ["Some of these results are doubtful; see the notes after them."], "at_300_k_w_per_m_k": 1.26, "along_x_y_and_z_at_300_k_w_per_m_k": [1.37, 1.05, 1.37], "by_temperature_w_per_m_k": {"100 K": 0.383, "150 K": 0.654, "200 K": 0.892, "250 K": 1.09, "300 K": 1.26, "400 K": 1.53, "500 K": 1.72, "600 K": 1.85}, "notes_on_the_results": {"cautions": ["In this cell, halving or doubling the Gaussian changes the value at 100 K by 24%."]}}, "dielectric_response": {"method": "Perturbation theory in r²SCAN+rVV10 by our DFT code, on a shifted 2×2×2 mesh, with the ions' part from the harmonic modes at Γ. One soft mode can dominate that part in a cell.", "known_error": "These weren't checked against measurements, and defect levels in a quenched cell's gap can inflate them. In 16 cells the electronic constant was a median 7% above that of a method in VASP, and the static one 11%.", "electronic_dielectric_constant": 4.71, "static_dielectric_constant": 4.86, "mean_born_charges_e": {"C": -0.02, "H": 0.02}}, "run_times": ["r²SCAN+rVV10 relaxation, perturbation theory with a field and Allen–Feldman sums in our DFT code (151 atoms): 553 s on 16 vCPUs (AMD EPYC)."]}